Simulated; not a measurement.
{"formula": "Sb2Se3", "space_group": "Pnma", "property": "the electronic permittivity and Born charges in a chosen functional, on the same structure", "method": {"name": "the electrons' response, starting from the crystal as relaxed in r²SCAN+rVV10", "program": "our DFT code", "settings": {"functional": "r2scan"}, "run_in": "r²SCAN", "as_run": ["Our DFT code calculated the response to a field by perturbation theory in r²SCAN, on the structure from r²SCAN+rVV10."], "by_quantity": ["birefringence: r²SCAN, on the structure from r²SCAN+rVV10, of the electrons alone, at long wavelengths; in size", "electronic permittivity: r²SCAN, on the structure from r²SCAN+rVV10", "refractive index: r²SCAN, on the structure from r²SCAN+rVV10, of the electrons alone, at long wavelengths"], "in_general": "Perturbation theory in the chosen functional, with no U, gives the electrons' response to a uniform field, with local fields and exchange and correlation. The structure and magnetic order stay the ground state's, so a difference between functionals is the electrons' alone. Against about 20 crystals' measurements, the mean permittivity in PBEsol was typically 10% high, in r²SCAN 4% high and in HSE06 2% off, more at narrow gaps. Our DFT code, or in a repeat VASP, gives the permittivity and the Born charges, and our own scripts impose the crystal's symmetry and the charges' sum rule, and take square roots for the indices."}, "notes": ["Our DFT code calculated the response to a field by perturbation theory in r²SCAN, on the structure from r²SCAN+rVV10."], "values": {"electronic_permittivity_in_r²SCAN": 15.03, "refractive_index_in_r²SCAN": 3.877, "birefringence_in_r²SCAN": 1.109}, "structure": {"cell": {"a": 12.01, "b": 3.989, "c": 11.599}, "sites": [["Sb", "4c", 0.0302, 0.25, 0.1708], ["Sb", "4c", 0.3551, 0.25, 0.9615], ["Se", "4c", 0.053, 0.25, 0.6287], ["Se", "4c", 0.2105, 0.25, 0.306], ["Se", "4c", 0.372, 0.25, 0.5541]], "relaxed_in": "r²SCAN+rVV10", "starting_structure": "a measured one from the Crystallography Open Database"}, "notes_on_the_results": {"notes": ["Electronic permittivity ε∞, with the ions held: 9.88 along a, 18.08 along b and 17.14 along c, with a mean of 15.03. Well below the gap and above the vibrations, the mean gives a refractive index of 3.877, and the birefringence is 1.109.", "Born charges in e, as means over directions: Sb1 +4.78 (principal values +1.75, +5.49 and +7.10), Sb2 +4.59 (principal values +2.29, +4.36 and +7.13), Se1 −3.22 (principal values −4.33, −4.00 and −1.32), Se2 −2.84 (principal values −3.95, −3.45 and −1.12), Se3 −3.32 (principal values −4.66, −4.02 and −1.27)."]}, "run_times": {"this_calculation": ["Our DFT code, r²SCAN single point (20 atoms, 40 k-points): 20 s on 4 vCPUs (AMD EPYC).", "Our DFT code, r²SCAN DFPT permittivity and Born charges with their ground state (20 atoms, 40 k-points, 960-point k-mesh for the field's response in a reduced basis): 16 min on 16 vCPUs (AMD EPYC).", "Together these used 4.2 vCPU-hours."]}}